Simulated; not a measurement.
{"material": "amorphous Al₆₀Si₃₂B₈ oxynitride with 50% N", "nominal_atomic_percent": {"Al": 25.77, "B": 3.44, "N": 28.52, "O": 28.52, "Si": 13.75}, "how_its_cells_were_made": "The learned potential PET-MAD-S 1.6 cooled 6 melts of about 99 atoms (starting temperature 3900 to 4300 K) at 110 to 120 K/ps, with its pressure corrected to DFT's, to 45% of their starting temperature, and then to 300 K in a few ps. VASP, in r²SCAN+rVV10 without spin, then relaxed each glass's atoms and volume at 0 K. Springs kept the hot anions from pairing. So fast a quench leaves more disorder than a real glass has, and the composition may really crystallise or unmix.", "caution": "Some of these results are doubtful; see the notes after them.", "cells": 6, "density": {"method": "The volume that VASP's r²SCAN+rVV10 gave after the learned potential's quench.", "known_error": "It was 4% from the measured density (root mean square) in 45 oxide glasses and dense films.", "g_per_cm3": 2.94}, "thermal_conductivity": {"method": "Calculated by the harmonic theory of Allen and Feldman, in r²SCAN+rVV10 without spin, by our plane-wave PAW DFT code. That relaxed each cell's atoms again at its volume, to 0.003 eV/Å, and found its force constants by perturbation theory, at 500 eV and Γ. They were interpolated to 4×4×4 wavevectors, with the long-ranged forces of the Born charges. A mode's diffusivity sums its couplings to the others by the heat flux, and we gave that sum's delta function a Gaussian's standard deviation of 1.7 meV, which is four spacings of the lower half of the modes. The modes have Bose–Einstein statistics, and the structure is frozen at every temperature. Anharmonicity, the long free paths of sound waves, any electrons' heat and a film's interfaces are left out.", "known_error": "It usually reads low, and it failed its check on films. For about 55 bulk oxide glasses at room temperature, it gave a median 0.8 of the measured value, and 0.65 to 1.1 for eight in ten. About a quarter of those were measured as diffusivities, which we multiplied by our own heat capacities. For 19 oxide and nitride films the median was 0.8 too, but that range was 0.5 to 1.6, and it predicted the changes between one laboratory's films no better than assuming none. In–Zn and In–Ga–Zn oxides read 0.45 to 0.75, and no oxide of Hf or Zr could be checked. Other temperatures are nearly unchecked, and the cold values can be much lower still, as Si₃N₄'s was at 100 K.", "numerical_tests": "In tests on three to fourteen oxide cells each, other k-points, a higher cutoff or HSE06 moved the value at 300 K by under 2%. Twice the atoms moved Al₂O₃'s by 2%, and SiO₂'s by −1 ± 8%. VASP's force constants, with our own sum, agreed within 3% in two cells.", "cautions": ["Some of these results are doubtful; see the notes after them."], "at_300_k_w_per_m_k": 1.3, "its_standard_error_over_the_cells": 0.02, "by_cell_at_300_k_w_per_m_k": {"1": 1.37, "2": 1.28, "3": 1.27, "4": 1.32, "5": 1.22, "6": 1.37}, "thermal_diffusivity_at_300_k_mm2_per_s": 0.588, "by_temperature_w_per_m_k": {"100 K": 0.496, "150 K": 0.79, "200 K": 1.01, "250 K": 1.18, "300 K": 1.3, "400 K": 1.46, "500 K": 1.56, "600 K": 1.62}, "notes_on_the_results": {"cautions": ["In every cell, halving or doubling the Gaussian changes the value at 100 K by 11 to 13%."]}}, "minimum_thermal_conductivity": {"method": "Cahill and Pohl's formula, for comparison, with the speeds of sound from Voigt's averages of VASP's r²SCAN+rVV10 elastic constants. For those a learned potential proposed how the ions follow a strain.", "known_error": "For about 75 oxides and nitrides, the value at 300 K was a median 1.0 times the measured one, and 0.7 to 1.6 for eight in ten. Such cells' Young's moduli average about a fifth under the measured ones, so the speeds are probably a tenth low.", "longitudinal_and_transverse_speeds_km_per_s": [8.73, 4.95], "at_300_k_w_per_m_k": 1.5, "at_high_temperature_w_per_m_k": 2.1}, "thermodynamics": {"method": "Our harmonic sums over the same r²SCAN+rVV10 modes of our DFT code, at constant volume.", "known_error": "They weren't checked against measurements. They leave out anharmonicity, expansion, the glass transition and the configurational entropy.", "heat_capacity_j_per_g_k": {"100 K": 0.202, "150 K": 0.368, "200 K": 0.519, "250 K": 0.648, "300 K": 0.754, "400 K": 0.907, "500 K": 1.01, "600 K": 1.07}, "vibrational_entropy_at_300_k_j_per_k_and_mole_of_atoms": 11.8, "zero_point_energy_mev_per_atom": 102.0}, "vibrations": {"method": "Our sums over the same harmonic r²SCAN+rVV10 modes and Allen–Feldman diffusivities of our DFT code, with the cells pooled. A participation ratio is 1 where all atoms share a mode's energy equally.", "known_error": "They weren't checked against measurements. In four cells of various glasses, VASP's wavenumbers agreed within about 5 cm⁻¹ (root mean square). So small a cell describes the lowest band poorly, and overstates a localised mode's participation ratio.", "columns": ["per cent of the modes", "their mean diffusivity in mm²/s", "per cent of the conductivity at 300 K", "their mean participation ratio at Γ", "per cent of the infrared intensity at Γ, by the Born charges of every cell"], "by_wavenumber_per_cm": {"0 to 100": [1.6, 1.817, 8.1, 0.22, 0.1], "100 to 200": [9.1, 0.833, 20.5, 0.45, 1.2], "200 to 300": [13.4, 0.709, 23.9, 0.46, 2.4], "300 to 400": [13.7, 0.628, 19.5, 0.46, 4.9], "400 to 500": [11.4, 0.518, 11.6, 0.46, 7.4], "500 to 600": [10.6, 0.417, 7.3, 0.42, 10.5], "600 to 700": [10.4, 0.293, 4.1, 0.36, 15.3], "700 to 800": [9.0, 0.23, 2.2, 0.28, 16.5], "800 to 900": [7.3, 0.232, 1.4, 0.21, 15.1], "900 to 1000": [5.4, 0.201, 0.7, 0.15, 9.3], "1000 to 1100": [4.4, 0.172, 0.4, 0.1, 7.2], "1100 to 1200": [2.1, 0.184, 0.1, 0.06, 4.8], "1200 to 1300": [0.7, 0.072, 0.0, 0.04, 1.4], "1300 to 1400": [0.3, 0.077, 0.0, 0.03, 1.4], "1400 to 1500": [0.4, 0.03, 0.0, 0.02, 1.7], "1500 to 1600": [0.1, 0.023, 0.0, 0.02, 0.3], "1800 to 1900": [0.1, 0.028, 0.0, 0.02, 0.7]}}, "dielectric_response": {"method": "Perturbation theory in r²SCAN+rVV10 by our DFT code, on a shifted 2×2×2 mesh, with the ions' part from the harmonic modes at Γ. One soft mode can dominate that part in a cell, so these are medians over every cell.", "known_error": "These weren't themselves checked against measurements. In 356 oxide cells both constants were a median 2% above those of a method in VASP, whose static constant erred by about 25% against measured oxides. That one was 1.6 to 1.8 times too high for five of nine films with much La or Zr, and only 0.4 to 0.6 of the four highest measured constants, those of Nb₂O₅, SrTa₂O₆, LaLuO₃ and a bismuth borate.", "electronic_dielectric_constant": 3.36, "static_dielectric_constant": 7.74, "mean_born_charges_e": {"Al": 2.74, "B": 1.93, "N": -2.26, "O": -1.97, "Si": 3.13}}, "notes_on_the_results": {"caution": ["In these cells, as last relaxed in r²SCAN+rVV10 by our DFT code, boron has only two neighbours within 2 Å at 2 of 20 sites. The learned potential's fast quench often leaves such atoms, which a real glass needn't have. In r²SCAN+rVV10, cells with them typically have a harmonic mode at 1,800 to 2,100 cm⁻¹, which cells without them lack."]}, "run_times": ["r²SCAN+rVV10 relaxation, perturbation theory with a field and Allen–Feldman sums in our DFT code, 6 runs (98 to 100 atoms): 282 to 385 s each on 16 vCPUs (AMD EPYC, Intel Xeon)."]}